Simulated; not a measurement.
{"formula": "MoCoNi2", "space_group": "Cmcm", "property": "relaxed structure and formation energy", "method": {"name": "r²SCAN", "program": "dft", "known_error": "On magnetic metals in our tests, it missed measured formation enthalpies by 0.08 eV per atom and volumes by 2% on average. Its competing phases and elements may have used any of our builds. Put on one zero, their energies agreed within 0.13 meV per atom in nine of ten, but about one magnetic run in fifty ended in another state."}, "notes": ["A learned potential took the relaxation's first steps, and DFT finished it. No distortion of lower symmetry was looked for, except any that an order of spins or orbitals brings, so the crystal may be unstable against one.", "The hull is built from a list of measured and predicted phases of these elements, in the same method. Most of those were relaxed by a learned potential and then loosely by DFT, which in a few left the potential's cell as it was.", "In our tests the cohesive energies of 22 transition metals missed by 0.4 eV per atom on average, and a compound carries its elements' errors in proportion.", "The states at the Fermi level are averaged over about 0.1 eV.", "The formation energy is relative to bcc Mo, ferromagnetic fcc Co (lower in r²SCAN than its usual form) and ferromagnetic fcc Ni.", "Our list of phases has no other structure of this formula, so none was compared.", "r²SCAN puts the magnetic metals Cr, Fe and Co too low in energy beside many of their compounds, so one that has been made can seem unstable, most of all where that element is among its competing phases. In our tests, the formation energies of CoSb, Co₂P, Zr₂Co, HfCo₂, FeGe, FeSi and Cr₃Si lay about 0.1 to 0.2 eV per atom above measured ones, but those of Pt's alloys with Cr or Fe (CrPt₃, FePt, FePt₃ and Fe₃Pt) lay about as far below.", "r²SCAN can give a metal moments that are too large, or that the real one lacks, and can choose the wrong order."], "structure": {"cell": {"a": 5.007, "b": 8.899, "c": 4.163}, "sites": [["Mo", "4c", 0, 0.173, 0.25], ["Co", "4c", 0, 0.6679, 0.25], ["Ni", "8g", 0.2469, 0.4222, 0.25]], "relaxed_in": "r²SCAN", "before_relaxation": {"source": "a calculated one from the Alexandria database", "space_group": "Cmcm", "cell": {"a": 5.02, "b": 8.953, "c": 4.206}, "sites": [["Mo", "4c", 0, 0.1739, 0.25], ["Co", "4c", 0, 0.6698, 0.25], ["Ni", "8g", 0.2485, 0.4228, 0.25]]}}, "values": {"formation_energy_eV_per_atom": 0.034, "energy_above_hull_meV_per_atom": 71, "cohesive_energy_eV_per_atom": 4.88, "band_gap_eV": 0.0, "states_at_fermi_level_per_eV_per_atom": 0.74, "unenhanced_sommerfeld_coefficient_mJ_per_K2_per_mol_of_atoms": 1.73, "density_g_per_cm3": 9.75, "volume_Å3_per_atom": 11.59, "magnetic_order": "antiferromagnetic", "kind_of_order_is_decided_in_this_method": true, "net_moment_μB_per_formula_unit": 0.0, "dimensions_of_bonding": 3, "is_polar": false, "nearest_neighbours_Å": {"Ni–Ni": 2.47, "Mo–Co": 2.5}, "neighbours": {"Mo": "4 Co (2 at 2.50 and 2 at 2.52 Å) and 8 Ni (2 at 2.54, 2 at 2.57 and 4 at 2.58 Å) [anticuboctahedron]", "Co": "4 Mo (2 at 2.50 and 2 at 2.52 Å) and 8 Ni (2 at 2.51, 4 at 2.55 and 2 at 2.59 Å) [anticuboctahedron]", "Ni": "4 Ni (1 at 2.47, 2 at 2.50 and 1 at 2.53 Å), 4 Co (1 at 2.51, 2 at 2.55 and 1 at 2.59 Å) and 4 Mo (1 at 2.54, 1 at 2.57 and 2 at 2.58 Å) [anticuboctahedron]"}, "shortest_distances_of_other_pairs_Å": {"Mo–Mo": 3.53, "Co–Co": 3.57}, "lowest_mixture_of_other_formulas": [{"formula": "MoNi3", "space_group": "Pmmn", "share_of_atoms": 0.556, "formation_energy_eV_per_atom": -0.054, "structure_is_from": "the Materials Project"}, {"formula": "Co3Ni", "space_group": "P6_3/mmc", "share_of_atoms": 0.333, "formation_energy_eV_per_atom": -0.021, "structure_is_from": "the Materials Project"}, {"formula": "Mo", "share_of_atoms": 0.111}], "energy_above_that_mixture_meV_per_atom": 71}, "run_times": {"relaxation_and_ground_state": ["The learned potential PET-OMat, first guess at the structure, which DFT may not use (8 atoms): 9 s on 4 vCPUs (Intel Xeon).", "r²SCAN single point, 6 runs (8 atoms): from 8 s (504 k-points, light settings) to 28 s (504 k-points, spin-polarised, light settings) on 4 vCPUs (AMD EPYC), summing to 98 s.", "r²SCAN single point, 10 runs (spin-polarised): from 13 s (16 atoms, 252 k-points, light settings) to 57 s (16 atoms, 256 k-points, light settings) on 16 vCPUs, summing to 4.0 min.", "r²SCAN relaxation, 4 runs (spin-polarised): from 16 s (8 atoms, 420 k-points, 6 steps) to 22 s (16 atoms, 210 k-points, 5 steps) on 16 vCPUs (AMD EPYC), summing to 75 s.", "r²SCAN single point with band energies (16 atoms, 448 k-points, bands at 240 k-points, spin-polarised): 44 s on 16 vCPUs (AMD EPYC).", "Together these used 1.7 vCPU-hours."]}}